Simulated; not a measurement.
{"formula": "Co3Si2O5(OH)4", "space_group": "P31m", "property": "effective masses", "method": {"name": "r²SCAN+U+rVV10 without spin–orbit coupling or phonons, as the bare bands' conductivity masses, averaged over each edge's carriers at 300 K", "program": "The DFT code and BoltzTraP2 26.3.1"}, "notes": ["A carrier's mass is the harmonic mean over directions.", "The distance to the next band is the least at one k-point, among the states within 0.1 eV of the edge.", "The masses are averaged over magnetic domains.", "The moments are held in their order, which a real crystal may have lost at 300 K. Another order, even of nearly the same energy, can halve or double a heavy mass.", "Values are capped at 50 mₑ. A heavier mass is only rough, and the interpolation's noise can make it far too light.", "These masses can depend strongly on the U, and with the same U two codes differed by a quarter in one of our tests. Real carriers in such a crystal may hop as small polarons, which are left out.", "The remaining notes are on the crystal's structure and ground state.", "In our tests on oxides, the gap in r²SCAN with a U missed measured ones by 0.5 eV on average, and was about as often too wide as too narrow.", "r²SCAN+U+rVV10 can choose the wrong magnetic order, or give one to a crystal that really has none."], "caution": "Some of these results are doubtful; see the notes after them.", "values": {"electron_mass_mₑ": 0.48, "electron_masses_by_direction_mₑ": {"in the ab plane": 0.46, "along c": 0.52}, "electron_density_of_states_mass_mₑ": 0.47, "effective_density_of_conduction_states_at_300_K_per_cm3": 8.2e+18, "distance_to_the_next_conduction_band_of_its_spin_eV": 0.26, "hole_mass_mₑ": 6.6, "hole_masses_by_direction_mₑ": {"in the ab plane": 4.4, "along c": "over 50"}, "hole_density_of_states_mass_mₑ": 12, "effective_density_of_valence_states_at_300_K_per_cm3": 9.8e+20, "distance_to_the_next_valence_band_of_its_spin_eV": 0.0}, "structure": {"cell": {"a": 5.318, "c": 7.288}, "sites": [["Co", "3c", 0.3339, 0, 0], ["H", "1a", 0, 0, 0.2835], ["H", "3c", 0.656, 0, 0.7274], ["Si", "2b", "1/3", "2/3", 0.3844], ["O", "1a", 0, 0, 0.1515], ["O", "2b", "1/3", "2/3", 0.1657], ["O", "3c", 0.511, 0, 0.4666], ["O", "3c", 0.6632, 0, 0.8595]], "relaxed_in": "r²SCAN+U+rVV10 (U = 2.3 eV on Co)", "starting_structure": "a calculated one from the Open Quantum Materials Database"}, "ground_state": {"method": "r²SCAN+U+rVV10", "program": "dft", "energy_above_hull_meV_per_atom": 0, "magnetic_order": "antiferromagnetic"}, "notes_on_the_results": {"notes": ["Holes: 4.43 mₑ in the ab plane and 2300 along c, with a harmonic mean of 6.64. Their density-of-states mass, with all bands and valleys, is 11.5 mₑ. Two bands of one spin meet at the edge, to within 5 meV.", "The magnetic cell is twice as large as the crystal's primitive cell. That folds the bands, so the next band can be the same one, brought from another wavevector."], "on_the_method": {"known_error": "We have no test on magnets or on bands as narrow as its holes', whose masses depend strongly on the functional and the U, and whose real carriers often hop as small polarons."}}, "run_times": {"this_property": ["r²SCAN+U+rVV10 single point with band energies, 6 runs (36 atoms, 96 k-points, spin-polarised): from 33 s (bands at 41 k-points) to 8.7 min (bands at 320 k-points) on 16 vCPUs, summing to 20 min.", "BoltzTraP2, band interpolation and Boltzmann transport (36 atoms, 20 bands, 548 irreducible k-points): 33 s on 4 vCPUs (AMD EPYC).", "Together these used 5.5 vCPU-hours."]}}